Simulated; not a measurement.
{"formula": "C10H12O4", "space_group": "P-1", "property": "electric field gradients and quadrupole couplings", "method": {"name": "r²SCAN+rVV10", "program": "dft", "known_error": "In our tests on 74 crystals, 83 quadrupole couplings of various elements lay typically 10% from the measured ones, and within 25% four times in five, though small ones can be far off."}, "notes": ["The gradients are for atoms at rest. Vzz is the tensor's principal value of largest size. A coupling is the size of eQVzz/h, for the isotope's tabulated quadrupole moment Q (Stone, IAEA, INDC(NDS)-0833, 2021). A site's number counts its element's sites in the structure's order.", "Our tests had no ²H. Where water or a CH₃, NH₃ or NH₄ group turns, a measured coupling is an average, and can be far smaller."], "caution": "Some of these results are doubtful; see the notes after them.", "structure": {"cell": {"a": 5.848, "b": 7.281, "c": 11.222, "alpha": 93.4, "beta": 91.65, "gamma": 105.1}, "sites": [["C", "2i", -0.0096, 0.1903, 0.4379], ["C", "2i", 0.0518, 0.757, 0.9811], ["C", "2i", 0.081, 0.7447, 0.4468], ["C", "2i", 0.1466, 0.7009, 0.8696], ["C", "2i", 0.2168, 0.2508, 0.4059], ["C", "2i", 0.2901, 0.2858, 0.9071], ["C", "2i", 0.3038, 0.1961, 0.2955], ["C", "2i", 0.3733, 0.7789, 0.8426], ["C", "2i", 0.4012, 0.7492, 0.3246], ["C", "2i", 0.4687, 0.7282, 0.7335], ["H", "2i", 0.0285, 0.5938, 0.809], ["H", "2i", 0.1452, 0.9052, 0.6208], ["H", "2i", 0.1956, 0.3103, 0.827], ["H", "2i", 0.1839, 0.092, 0.2333], ["H", "2i", 0.2914, 0.1363, 0.9064], ["H", "2i", 0.3427, 0.3491, 0.4685], ["H", "2i", 0.3309, 0.813, 0.2512], ["H", "2i", 0.348, 0.5945, 0.3085], ["H", "2i", 0.3507, 0.6225, 0.6715], ["H", "2i", 0.4702, 0.3775, 0.9144], ["H", "2i", 0.4067, 0.201, 0.6659], ["H", "2i", 0.4892, 0.8853, 0.9048], ["O", "2i", 0.0529, 0.3519, 0.6321], ["O", "2i", 0.1616, 0.8726, 0.0593], ["O", "2i", 0.178, 0.3358, 0.0123], ["O", "2i", 0.3162, 0.8047, 0.4365]], "relaxed_in": "r²SCAN+rVV10", "starting_structure": "a measured one from the Crystallography Open Database"}, "values": {"sites": {"C1": {"Vzz_1e21_V_per_m2": 2.19, "asymmetry": 0.73}, "C2": {"Vzz_1e21_V_per_m2": -3.41, "asymmetry": 0.86}, "C3": {"Vzz_1e21_V_per_m2": -3.36, "asymmetry": 0.89}, "C4": {"Vzz_1e21_V_per_m2": 2.42, "asymmetry": 0.66}, "C5": {"Vzz_1e21_V_per_m2": 3.87, "asymmetry": 0.25}, "C6": {"Vzz_1e21_V_per_m2": 4.99, "asymmetry": 0.04}, "C7": {"Vzz_1e21_V_per_m2": 3.35, "asymmetry": 0.29}, "C8": {"Vzz_1e21_V_per_m2": 4.12, "asymmetry": 0.22}, "C9": {"Vzz_1e21_V_per_m2": 4.91, "asymmetry": 0.05}, "C10": {"Vzz_1e21_V_per_m2": 3.56, "asymmetry": 0.24}, "H1": {"Vzz_1e21_V_per_m2": 2.8, "asymmetry": 0.06, "isotope": "2H", "quadrupole_coupling_size_MHz": 0.193, "highest_NQR_line_MHz": 0.148}, "H2": {"Vzz_1e21_V_per_m2": 2.89, "asymmetry": 0.06, "isotope": "2H", "quadrupole_coupling_size_MHz": 0.2, "highest_NQR_line_MHz": 0.153}, "H3": {"Vzz_1e21_V_per_m2": 2.66, "asymmetry": 0.1, "isotope": "2H", "quadrupole_coupling_size_MHz": 0.184, "highest_NQR_line_MHz": 0.143}, "H4": {"Vzz_1e21_V_per_m2": 2.71, "asymmetry": 0.05, "isotope": "2H", "quadrupole_coupling_size_MHz": 0.188, "highest_NQR_line_MHz": 0.143}, "H5": {"Vzz_1e21_V_per_m2": 2.74, "asymmetry": 0.09, "isotope": "2H", "quadrupole_coupling_size_MHz": 0.189, "highest_NQR_line_MHz": 0.146}, "H6": {"Vzz_1e21_V_per_m2": 2.81, "asymmetry": 0.03, "isotope": "2H", "quadrupole_coupling_size_MHz": 0.194, "highest_NQR_line_MHz": 0.147}, "H7": {"Vzz_1e21_V_per_m2": 2.67, "asymmetry": 0.1, "isotope": "2H", "quadrupole_coupling_size_MHz": 0.184, "highest_NQR_line_MHz": 0.143}, "H8": {"Vzz_1e21_V_per_m2": 2.74, "asymmetry": 0.09, "isotope": "2H", "quadrupole_coupling_size_MHz": 0.19, "highest_NQR_line_MHz": 0.147}, "H9": {"Vzz_1e21_V_per_m2": 2.69, "asymmetry": 0.06, "isotope": "2H", "quadrupole_coupling_size_MHz": 0.186, "highest_NQR_line_MHz": 0.142}, "H10": {"Vzz_1e21_V_per_m2": 2.74, "asymmetry": 0.1, "isotope": "2H", "quadrupole_coupling_size_MHz": 0.19, "highest_NQR_line_MHz": 0.147}, "H11": {"Vzz_1e21_V_per_m2": 2.79, "asymmetry": 0.1, "isotope": "2H", "quadrupole_coupling_size_MHz": 0.193, "highest_NQR_line_MHz": 0.149}, "H12": {"Vzz_1e21_V_per_m2": 2.69, "asymmetry": 0.02, "isotope": "2H", "quadrupole_coupling_size_MHz": 0.186, "highest_NQR_line_MHz": 0.14}, "O1": {"Vzz_1e21_V_per_m2": -14.2, "asymmetry": 0.13, "Vzz_axis": "at 90° to its shortest bond (to C)", "isotope": "17O", "quadrupole_coupling_size_MHz": 8.79, "highest_NQR_line_MHz": 2.63}, "O2": {"Vzz_1e21_V_per_m2": -14.2, "asymmetry": 0.13, "Vzz_axis": "at 89° to its shortest bond (to C)", "isotope": "17O", "quadrupole_coupling_size_MHz": 8.78, "highest_NQR_line_MHz": 2.62}, "O3": {"Vzz_1e21_V_per_m2": 15.2, "asymmetry": 0.38, "Vzz_axis": "at 34° to its shortest bond (to C)", "isotope": "17O", "quadrupole_coupling_size_MHz": 9.43, "highest_NQR_line_MHz": 2.75}, "O4": {"Vzz_1e21_V_per_m2": 15.4, "asymmetry": 0.35, "Vzz_axis": "at 35° to its shortest bond (to C)", "isotope": "17O", "quadrupole_coupling_size_MHz": 9.52, "highest_NQR_line_MHz": 2.79}}}, "ground_state": {"method": "r²SCAN+rVV10", "program": "dft", "energy_above_hull_meV_per_atom": 228, "magnetic_order": "none"}, "notes_on_the_results": {"notes": ["By Löwdin's projections, O1's p orbital along the axis of Vzz holds 1.82 electrons, and the two across it 1.49 each on average; O3's p orbital along the axis of Vzz holds 1.27 electrons, and the two across it 1.70 each on average; O4's p orbital along the axis of Vzz holds 1.27 electrons, and the two across it 1.70 each on average. These counts move charge from anions to cations, so they compare only between sites with like neighbours, and to about 0.03 electron. In our tests such counts followed large changes of a gradient, but not always those of about 10%.", "Where the asymmetry is near 1, Vzz's sign and axis say little.", "The remaining notes are on the crystal's structure and ground state.", "Its volume ends 8% smaller than in the measured structure from which it began. The calculation leaves out thermal and zero-point expansion.", "Another structure of this formula, in space group P2_1/c, made of separate C₅H₆O₂ molecules, lies 18 meV per atom below the crystal.", "In our tests on crystals of molecules, so narrow a gap in r²SCAN+rVV10 was typically 25 to 40% narrower than HSE06's, which may itself be too narrow."]}, "run_times": {"this_property": ["r²SCAN+rVV10 single point with electric field gradients (52 atoms, 100 k-points): 20 s on 16 vCPUs (AMD EPYC).", "r²SCAN+rVV10 single point (52 atoms, 100 k-points): 29 s on 16 vCPUs (AMD EPYC).", "Together these used 13 vCPU-minutes."]}}